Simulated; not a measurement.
{"formula": "Zr2Ni2Cu", "space_group": "P4/mbm", "property": "orbital make-up of the electronic states", "method": {"name": "r²SCAN, with Löwdin's projections of the states", "program": "our DFT code", "known_error": "In our tests on 61 crystals, our DFT code and VASP agreed within 0.05 eV on a centre and 1 point on a share nine times in ten, but another choice of orbitals often changes a share by 10 to 60% of itself, and typically moves a centre by 0.1 eV, or by 0.3 for an early metal's d and 0.7 for a metal's p."}, "notes": ["Our DFT code projects the states on free atoms' orbitals, made orthogonal by Löwdin's method, and our own script averages over energy, so counts and shares are approximate.", "A shell's centre is the mean energy of the middle 80% of its filled states, over all its element's atoms, and its marks are the means around their 10% and 90% points. Its count includes its share of the bonds, so a formally empty shell has one too.", "Energies are from the Fermi level, and states are counted down to −12 eV, or −17 for Zr 4d. A shell may have gaps between its marks, so its centre is a mean and needn't be a level. Weight in a distant band can pull a mark far out, and the centre too.", "Densities of states are of both spins, and are converged to about 5%, except beside narrow peaks and in dips. Those at the Fermi level are averaged over about 0.1 eV, so beside a steep edge they take in its tail.", "The rest of the states lies in shells that aren't named, such as most elements' outer s, or in no orbital, as between the atoms. Most metals' empty p shells aren't projected on, so their neighbours' counts and shares take in part of that weight."], "structure": {"cell": {"a": 6.874, "c": 3.312}, "sites": [["Zr", "4g", 0.1764, 0.6764, 0], ["Ni", "4h", 0.3742, 0.8742, 0.5], ["Cu", "2b", 0, 0, 0.5]], "relaxed_in": "r²SCAN", "starting_structure": "a calculated one from the Alexandria database"}, "values": {"filled_shells": {"Zr 4d": {"electrons_per_atom": 3.2, "centre_eV": -2.43, "lower_mark_eV": -4.4, "upper_mark_eV": -0.3}, "Ni 3d": {"electrons_per_atom": 8.8, "centre_eV": -2.39, "lower_mark_eV": -3.6, "upper_mark_eV": -1.3}, "Cu 3d": {"electrons_per_atom": 9.7, "centre_eV": -2.94, "lower_mark_eV": -3.7, "upper_mark_eV": -2.0}}, "states_at_the_fermi_level_per_eV_per_atom": 0.68, "mean_states_per_eV_per_atom_in_ranges_from_the_fermi_level": {"−1.5 to 0 eV": 0.73, "−0.3 to 0 eV": 0.73, "0 to 0.3 eV": 0.73, "0 to 1.5 eV": 0.72}, "shares_at_the_fermi_level_percent": {"Zr 4d": 56, "Ni 3d": 19, "Cu 3d": 4, "the rest": 21}, "states_at_the_fermi_level_per_eV_per_atom_of_its_element": {"Zr 4d": 0.96, "Ni 3d": 0.32, "Cu 3d": 0.12}}, "ground_state": {"method": "r²SCAN", "program": "our DFT code", "energy_above_hull_meV_per_atom": 57, "magnetic_order": "none"}, "notes_on_the_results": {"notes": ["Within 1.5 eV of the Fermi level the density of states, per eV and atom and averaged over about 0.1 eV, is highest (1.07) at the lower end of that range. Within 1.5 eV of the Fermi level it is lowest (0.47) at +1.45 eV.", "The remaining notes are on the crystal's structure and ground state.", "Another structure of this formula, one from Alexandria in space group Immm, lies 17 meV per atom below the crystal."]}, "run_times": {"this_property": ["Our DFT code, r²SCAN single point with density of states (10 atoms, 275 k-points, 2,000-point k-mesh for the density of states): 25 s on 16 vCPUs (Intel Xeon)."]}}